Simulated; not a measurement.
{"formula": "Mg4Zn", "space_group": "I4/m", "property": "orbital make-up of the electronic states", "method": {"name": "r²SCAN, with Löwdin's projections of the states", "program": "our DFT code", "known_error": "In our tests on 61 crystals, our DFT code and VASP agreed within 0.05 eV on a centre and 1 point on a share nine times in ten, but another choice of orbitals often changes a share by 10 to 60% of itself, and typically moves a centre by 0.1 eV, or by 0.3 for an early metal's d and 0.7 for a metal's p."}, "notes": ["Our DFT code projects the states on free atoms' orbitals, made orthogonal by Löwdin's method, and our own script averages over energy, so counts and shares are approximate.", "A shell's centre is the mean energy of the middle 80% of its filled states, over all its element's atoms, and its marks are the means around their 10% and 90% points. Its count includes its share of the bonds, so a formally empty shell has one too.", "In our tests against measurement (in arXiv:1505.05245 and arXiv:2007.11150), r²SCAN put the d states of Zn and Cd 1.6 to 3.2 eV too high.", "Energies are from the Fermi level, and states are counted down to −17 eV. A shell may have gaps between its marks, so its centre is a mean and needn't be a level. Weight in a distant band can pull a mark far out, and the centre too.", "Densities of states are of both spins, and are converged to about 5%, except beside narrow peaks and in dips. Those at the Fermi level are averaged over about 0.1 eV, so beside a steep edge they take in its tail."], "caution": "Some of these results are doubtful; see the notes after them.", "values": {"filled_shells": {"Zn 3d": {"electrons_per_atom": 10.0, "centre_eV": -7.66, "lower_mark_eV": -7.8, "upper_mark_eV": -7.6}}, "states_at_the_fermi_level_per_eV_per_atom": 0.36, "mean_states_per_eV_per_atom_in_ranges_from_the_fermi_level": {"−1.5 to 0 eV": 0.33, "−0.3 to 0 eV": 0.37, "0 to 0.3 eV": 0.36, "0 to 1.5 eV": 0.39}, "shares_at_the_fermi_level_percent": {"the rest": 100}, "states_at_the_fermi_level_per_eV_per_atom_of_its_element": {"Zn 3d": 0.005}}, "structure": {"cell": {"a": 7.904, "c": 3.292}, "sites": [["Mg", "8h", 0.2213, 0.4164, 0], ["Zn", "2a", 0, 0, 0]], "relaxed_in": "r²SCAN", "starting_structure": "a calculated one from the Alexandria database"}, "ground_state": {"method": "r²SCAN", "program": "our DFT code", "energy_above_hull_meV_per_atom": 40, "magnetic_order": "none"}, "notes_on_the_results": {"notes": ["Within 1.5 eV of the Fermi level the density of states, per eV and atom and averaged over about 0.1 eV, is highest (0.44) at +0.90 eV. Within 1.5 eV of the Fermi level it is lowest (0.29) at −1.25 eV.", "The rest of the states lies in shells that aren't named, such as most elements' outer s, or in no orbital, as between the atoms. At the Fermi level it is so large that the named shells are a poor description. Most metals' empty p shells aren't projected on, so their neighbours' counts and shares take in part of that weight."]}, "run_times": {"this_property": ["Our DFT code, r²SCAN single point with density of states (5 atoms, 12×12×12 k-mesh, 22×22×22 k-mesh for the density of states): 25 s on 16 vCPUs (AMD EPYC)."]}}